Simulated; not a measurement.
{"formula": "YZnAsO", "space_group": "P4/nmm", "property": "point defect", "of": {"defect": "Y vacancy"}, "method": {"name": "HSE06 supercell at one k-point, with the atoms held where r²SCAN left them after a search in PBEsol, and corrected for its size", "program": "VASP 6.6.1, with our DFT code for the band gap and the permittivities, and pydefect 0.10.1 for the correction", "known_error": "This sort of defect wasn't checked systematically, but donors' levels deeper than 0.1 eV were 0.3 eV from measured ones on average, and anion vacancies' 0.5 eV."}, "notes": ["Charges from +1 to −3 were calculated, in a supercell of 64 atoms whose images lie 11.1 Å apart. There, at one mean-value k-point, away from Γ, VASP relaxed nine defect structures with PBEsol, and then, with r²SCAN, the best at each charge that the defect held. A relaxation stops, often at its first step in the second functional, once it is predicted to gain under 4 meV more in the first or 8 meV in the second, and that gain is counted. One that runs out of steps may have up to 50 meV left. The size correction (after Kumagai and Oba) uses a static permittivity of 18 to 29 by axis.", "At a charge of −1 or above, the vacancy's holes can bond the anions around it in many ways. So further starting structures brought those anions together, or moved one towards the empty site. The most promising new structures, if any, were also relaxed in r²SCAN, and count where it finds them clearly lower. A still lower one isn't ruled out.", "A shallow level's depth isn't the hybrid's own, since the model takes its mass and permittivity from the study in r²SCAN.", "The remaining notes are on the crystal's structure and ground state.", "The gap in r²SCAN is typically 20 to 30% too narrow, by our tests."], "caution": "Some of these results are doubtful; see the notes after them.", "values": {"host_band_gap_eV": 1.79, "stable_charges": [0, -1, -2, -3], "transition_levels": [{"charges": "0/-1", "above_valence_band_eV": 0.0, "below_conduction_band_eV": 1.79, "kind": "shallow acceptor"}, {"charges": "-1/-2", "above_valence_band_eV": 0.03, "below_conduction_band_eV": 1.76, "kind": "shallow acceptor"}, {"charges": "-2/-3", "above_valence_band_eV": 0.08, "below_conduction_band_eV": 1.72, "kind": "shallow acceptor"}]}, "structure": {"origin_choice": 2, "cell": {"a": 3.938, "c": 8.88}, "sites": [["Y", "2c", 0.25, 0.25, 0.3783], ["Zn", "2a", 0.75, 0.25, 0], ["As", "2c", 0.25, 0.25, 0.8197], ["O", "2b", 0.75, 0.25, 0.5]], "relaxed_in": "r²SCAN", "starting_structure": "a calculated one from the Materials Project"}, "ground_state": {"method": "r²SCAN", "program": "our DFT code", "energy_above_hull_meV_per_atom": 0, "magnetic_order": "none"}, "notes_on_the_results": {"notes": ["VASP then ran HSE06 on two of the defect's structures and on the perfect cell, with the atoms held. Those are the states that were stable in r²SCAN or might become so, and the hybrid hasn't tested any other charge. The valence-band top is the perfect cell's highest level, moved by r²SCAN's step from its k-point to the true top, and the gap of 1.8 eV is HSE06's by our DFT code.", "As the Fermi level rises through the gap, the defect's charge goes from 0 to −1, then −2, then −3. (0/−1) is shallow: no deeper state of its hole was found, and a hydrogen-like model with a calculated band mass of 0.39 free-electron masses binds it by under 0.01 eV. (−1/−2) is shallow: no deeper state of its hole was found, and a hydrogen-like model with a calculated band mass of 0.39 free-electron masses binds it by roughly 0.034 eV. (−2/−3) is shallow: no deeper state of its hole was found, and a hydrogen-like model with a calculated band mass of 0.39 free-electron masses binds it by roughly 0.077 eV. No positive state was found to be stable in the gap.", "Counting from the valence-band top, the study from r²SCAN's energies, in the same gap, has (0/−1) shallow, under 0.01 eV from the valence-band top by a hydrogen-like model; (−1/−2) shallow, about 0.034 eV from the valence-band top by a hydrogen-like model; (−2/−3) shallow, about 0.077 eV from the valence-band top by a hydrogen-like model.", "At a charge of −3, its 4 nearest O (at first 2.25 Å away) move about 0.25 Å outwards.", "In HSE06 some of the charge is in a band at a charge of −2, so that state is left out.", "These further numbers aren't settled. A state at a charge of −2 isn't counted, since some of the charge is in a band. If it is counted, then by HSE06's own states, at −2 and −3, (−2/−3) lies 0.38 eV above the valence-band top. The energy of so spread a hole depends on the cell. At its one k-point, the perfect crystal's highest filled level lies 0.08 eV below the valence-band top, and the hole gains up to 0.12 eV by exchange with itself."]}, "run_times": {"this_property": ["Our DFT code, r²SCAN single point (8 atoms, 64 k-points): 6 s on 4 vCPUs (AMD EPYC).", "Our DFT code, HSE06 single point with band energies (8 atoms, 64 k-points, bands at 1 k-point): 26 s on 16 vCPUs (AMD EPYC).", "Our DFT code, r²SCAN single point with band energies (8 atoms, 128 k-points, bands at 4 k-points): 5 s on 4 vCPUs (AMD EPYC).", "Our DFT code, r²SCAN DFPT Γ-point phonons, permittivity and Born charges with their ground state (8 atoms, 100 k-points, 500-point k-mesh for the density and further k-points of its own for the field's response): 59 s on 16 vCPUs (AMD EPYC).", "pydefect, finite-size charge corrections, 12 runs: 2 to 3 s each on 4 vCPUs (Intel Xeon), summing to 28 s.", "Its runs, timed or not, include those on the perfect crystal, and the semilocal search for the defect's structures."]}}